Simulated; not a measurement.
{"what": "The least recoil energy that knocks O off a surface, as in sputtering and in the ion step of plasma atomic layer etching", "surface": "aminated monoclinic HfO₂(001), with 3.8 bridging NH₂ and 3.8 bridging OH per nm²", "kick": "It's given to the O atom, along the outward normal.", "series": "Other records change the material, its ending, the modifier, its coverage, the kicked atoms or the angle.", "method": "Born–Oppenheimer molecular dynamics in plane-wave PAW DFT, with r²SCAN in VASP, a cutoff of 400 eV and no dipole correction. It has Γ alone, Gaussian smearing of 0.08 eV, whose free energy it follows, and the PAW files H, Hf_pv, N and O.", "search": "The kicked atoms are given one common velocity, and the rest start still, at 0 K. Velocity Verlet moves them on VASP's forces, with no thermostat and a time step that keeps each move under about 0.1 Å. As bonds stretch, the electrons are solved again from spin-polarised starts, and a lower state is taken. A trial near the threshold then goes back to about where that state became the lower. The energy that it still gains is added to the outward motion of the kicked atoms and their ligands. A trial ends once the leading atom has turned back, or has come clear, with whatever it carries, by 2.5 Å more than the covalent radii's sum and at least 4 Å, or by 0.8 Å less once it's over the whole slab and pulled by under 0.2 eV/Å. One that does neither in 1.6 ps or 700 steps, or that nears the slab's next image, counts as not leaving. One that is clear counts as leaving if it has energy to spare. That is its kinetic energy along the normal, less the binding that remains and the numerical drift of the total energy, of which a hot molecule, or one with atoms that weren't kicked, is charged only its rise's share. The binding comes from the slab and the fragment calculated apart, each neutral and as it stands. Kicks are tried until one that takes it off and one that doesn't lie within 6%. That assumes that a stronger kick never does less, which can fail where the atom runs into others or can take them with it. Where that seemed likely, a weaker kick was tried too.", "limits": "This is one site and one direction, and counts only the first flight. What leaves is taken to be neutral, and the electrons stay in their lowest state that was found. Their total spin is free to change, which a real flight may be too quick for, and would then cost more. There are no vibrations, which would spread the threshold, and no spin–orbit coupling, which would lower it for a heavy open-shell atom. It isn't the ion energy at which sputtering begins, since an ion passes on only part of its energy, and that has to be turned outwards.", "check_against_measurements": "Three thresholds in r²SCAN were checked against electron-beam damage. A threshold's largest part is the energy to free an atom, which was checked by 24 elements' cohesive energies, without zero-point or spin–orbit terms. In r²SCAN those are a mean of 0.36 eV (6%) off, and the differences between elements 0.51 eV (25%), of which 94% have the right sign. The three thresholds meet the marks that were set beforehand, and those differences miss theirs, of 20%. Neither check has a surface of this sort, so it's unchecked.", "slab": "Hf₃₂H₂₄N₈O₆₄, over 106 Å². The slab was cut from the bulk crystal, with 4 trilayers, of which the lowest is held. NH₃ was split on it, at places that were sought with the learned potential PET-MAD and ranked in r²SCAN+rVV10. Its back has the same ending, which is held too. A search found a rearranged form of the unmodified surface that r²SCAN+rVV10 puts 0.52 eV a cell lower, which wasn't used. Its lattice is r²SCAN+rVV10's, from our DFT code. Its free atoms were relaxed in r²SCAN in VASP, to a largest force of 0.04 eV/Å.", "threshold_in_r²SCAN": {"eV": 10.8, "between_eV": [10.45, 11.03], "found": "where the spare energy vanishes, by interpolation", "the_O_leaves_just_above_it_as": "O", "ratio_to_the_frozen_removal_energy": 1.12}, "the_kicked_atoms": {"about": "In r²SCAN, before the kick. Bonds are judged by distance, up to 1.25 times the covalent radii's sum, but none is counted between a compound's cations, and only one for an H on a non-metal. Bader's charges scatter by about 0.1 e between like atoms.", "kicked_mass_Da": 16.0, "depth_of_the_O_under_the_highest_atom_Å": 1.25, "bonds_to_the_rest_Å": {"O–Hf": [1.98, 2.02]}, "Bader_charges_e": {"the_kicked_O": -1.25, "mean_of_the_atoms_that_hold_it": {"Hf": 2.58}}, "the_slab's_gap_on_these_k_points_eV": 4.31}, "frozen_removal_energy": {"about": "The energy to take the kicked atoms far away with every atom frozen, theirs and the slab's, as single points on the r²SCAN structure. The slab and the free atoms are each neutral, and each the lowest that a few starting spins led to. The other methods start from r²SCAN's electronic states, and only rVV10 has long-range dispersion. Nothing relaxes, so it's more than a desorption energy.", "eV": {"r²SCAN": 9.65, "r²SCAN+rVV10": 9.72, "PBEsol": 9.96, "RPBE": 8.96, "HSE06": 9.31}, "the_methods": "agree that it costs energy", "spread_eV": 1.0, "spread_%_of_r²SCAN's": 10.4, "moments_in_r²SCAN_μB": {"free O": 2, "the slab that is left": 0.0}}, "trials_in_r²SCAN": [{"kick_eV": 10.45, "outcome": "O comes clear, but would fall back", "after_fs": 92, "steps_calculated": 77, "highest_rise_Å": 4.35, "kinetic_energy_along_the_normal_eV": 0.5, "binding_that_remains_eV": 0.77, "spare_eV": -0.37, "gained_by_changes_of_spin_state_eV": 0.04, "drift_of_the_total_energy_%_of_the_kick": 1.0}, {"kick_eV": 11.03, "outcome": "O leaves", "after_fs": 78, "steps_calculated": 68, "highest_rise_Å": 4.41, "kinetic_energy_along_the_normal_eV": 1.06, "binding_that_remains_eV": 0.76, "spare_eV": 0.21, "gained_by_changes_of_spin_state_eV": 0.05, "drift_of_the_total_energy_%_of_the_kick": 0.8}, {"kick_eV": 11.77, "outcome": "O leaves", "after_fs": 68, "steps_calculated": 63, "highest_rise_Å": 4.5, "kinetic_energy_along_the_normal_eV": 1.8, "binding_that_remains_eV": 0.75, "spare_eV": 0.94, "gained_by_changes_of_spin_state_eV": 0.04, "drift_of_the_total_energy_%_of_the_kick": 1.0}, {"kick_eV": 13.8, "outcome": "O leaves", "after_fs": 54, "steps_calculated": 61, "highest_rise_Å": 4.55, "kinetic_energy_along_the_normal_eV": 3.85, "binding_that_remains_eV": 0.92, "spare_eV": 2.82, "gained_by_changes_of_spin_state_eV": 0.05, "drift_of_the_total_energy_%_of_the_kick": 0.8}], "the_slowest_flight_that_left": {"about": "In r²SCAN, after the kick of 11.03 eV. The rise, the kinetic energy and the pull are along the normal, for the centre of mass of the kicked atoms with any ligands that hung on them, less any that have broken away. Their moment is that within the PAW spheres, which hold only part of it.", "columns": ["fs", "rise_Å", "kinetic_energy_eV", "the_cell's_potential_energy_eV", "pull_back_eV_per_Å", "moment_μB"], "rows": [[4.78, 0.54, 9.43, 1.61, 5.06, 0.0], [10.22, 1.07, 6.53, 4.36, 5.37, 0.0], [15.69, 1.51, 4.42, 6.21, 4.22, 0.0], [23.75, 2.04, 2.97, 7.69, 1.96, 0.7], [32.74, 2.54, 2.18, 8.5, 1.26, 0.77], [43.24, 3.04, 1.73, 8.88, 0.79, 0.97], [55.24, 3.56, 1.37, 9.16, 0.58, 1.08], [67.24, 4.03, 1.16, 9.27, 0.37, 1.17]], "hardest_pull_eV_per_Å": 5.58, "at_a_rise_of_Å": 0.8, "as_O_comes_clear": {"angle_from_the_normal_deg": 17, "kinetic_energy_of_its_sideways_motion_eV": 0.1, "kinetic_energy_of_the_slab_eV": 0.51, "largest_move_of_an_atom_of_the_slab_Å": 0.32}}, "least_energy_of_a_particle_that_could_give_the_kick": {"about": "By the kinematics of one elastic head-on collision, from the r²SCAN threshold. They hold only for one direct hit from behind the atom, as by an electron that has crossed a thin foil, and aren't thresholds for a plasma's ions.", "an_ion_eV": {"He": 16.9, "Ne": 11.0, "Ar": 13.2, "Kr": 20.1, "Xe": 27.9}, "an_electron_keV": 73.6}, "tests_of_the_method": {"The frozen removal energy in r²SCAN on a shifted 2×2 mesh": {"eV": 9.69, "difference_eV": 0.04, "difference_%": 0.4}}, "structure": {"about": "In Å, with atoms counted from 0.", "cell": [[10.179, 0.0, 0.0], [0.0, 10.368, 0.0], [0.0, 0.0, 26.4]], "symbols": ["H", "H", "H", "H", "H", "H", "H", "H", "N", "N", "N", "N", "O", "O", "O", "O", "H", "H", "H", "H", "O", "O", "O", "O", "Hf", "Hf", "Hf", "Hf", "Hf", "Hf", "Hf", "Hf", "O", "O", "O", "O", "O", "O", "O", "O", "O", "O", "O", "O", "O", "O", "O", "O", "Hf", "Hf", "Hf", "Hf", "Hf", "Hf", "Hf", "Hf", "O", "O", "O", "O", "O", "O", "O", "O", "O", "O", "O", "O", "O", "O", "O", "O", "Hf", "Hf", "Hf", "Hf", "Hf", "Hf", "Hf", "Hf", "O", "O", "O", "O", "O", "O", "O", "O", "O", "O", "O", "O", "O", "O", "O", "O", "Hf", "Hf", "Hf", "Hf", "Hf", "Hf", "Hf", "Hf", "O", "O", "O", "O", "H", "H", "H", "H", "O", "O", "O", "O", "N", "N", "N", "N", "H", "H", "H", "H", "H", "H", "H", "H"], "positions": [[9.374, 1.047, 2.0], [4.287, 6.232, 2.0], [9.374, 6.232, 2.001], [4.284, 1.05, 2.001], [3.101, 7.232, 2.486], [8.188, 2.046, 2.488], [8.187, 7.23, 2.488], [3.098, 2.048, 2.49], [3.769, 6.544, 2.813], [8.857, 1.359, 2.814], [8.856, 6.543, 2.814], [3.767, 1.36, 2.815], [9.518, 9.146, 3.258], [4.428, 9.146, 3.258], [4.429, 3.962, 3.258], [9.518, 3.962, 3.258], [0.519, 5.203, 3.366], [5.608, 0.019, 3.366], [0.518, 0.019, 3.366], [5.607, 5.203, 3.37], [1.146, 5.924, 3.638], [1.145, 0.739, 3.639], [6.234, 0.739, 3.64], [6.234, 5.924, 3.642], [2.993, 4.974, 4.156], [8.082, 4.974, 4.157], [8.082, 10.158, 4.157], [2.992, 10.158, 4.157], [10.161, 2.412, 4.382], [5.071, 7.597, 4.382], [5.071, 2.412, 4.382], [10.16, 7.596, 4.382], [1.775, 3.385, 4.637], [1.775, 8.568, 4.637], [6.864, 8.569, 4.637], [6.864, 3.384, 4.637], [3.574, 6.424, 5.47], [8.664, 1.239, 5.47], [8.663, 6.423, 5.471], [3.574, 1.24, 5.471], [4.029, 9.087, 5.778], [4.03, 3.903, 5.778], [9.119, 9.086, 5.778], [9.119, 3.902, 5.778], [5.872, 1.689, 6.323], [0.783, 1.689, 6.323], [0.782, 6.873, 6.323], [5.871, 6.874, 6.324], [7.55, 2.776, 6.654], [2.46, 7.96, 6.653], [2.46, 2.776, 6.653], [7.55, 7.96, 6.654], [4.7, 5.41, 7.111], [9.79, 0.226, 7.111], [4.7, 0.226, 7.111], [9.79, 5.409, 7.111], [6.406, 4.295, 7.373], [1.316, 4.295, 7.373], [6.406, 9.479, 7.373], [1.316, 9.479, 7.373], [3.133, 6.518, 8.038], [8.222, 1.334, 8.038], [8.222, 6.518, 8.038], [3.133, 1.334, 8.038], [8.711, 9.026, 8.338], [3.621, 3.842, 8.338], [8.711, 3.842, 8.338], [3.621, 9.026, 8.338], [0.345, 0.876, 9.008], [5.434, 0.875, 9.008], [0.345, 6.059, 9.008], [5.434, 6.059, 9.008], [2.055, 4.948, 9.264], [2.055, 10.132, 9.264], [7.144, 10.132, 9.264], [7.144, 4.948, 9.264], [4.292, 2.403, 9.72], [9.382, 7.587, 9.72], [9.382, 2.403, 9.72], [4.292, 7.587, 9.72], [5.982, 3.47, 10.034], [0.892, 3.471, 10.034], [5.982, 8.655, 10.034], [0.892, 8.655, 10.034], [2.721, 6.457, 10.6], [2.721, 1.273, 10.6], [7.81, 6.457, 10.6], [7.81, 1.273, 10.6], [8.275, 9.121, 10.903], [3.185, 3.936, 10.903], [3.185, 9.121, 10.903], [8.275, 3.936, 10.903], [4.97, 6.996, 11.744], [4.97, 1.812, 11.745], [10.059, 1.812, 11.744], [10.059, 6.996, 11.744], [6.767, 2.763, 11.979], [6.766, 7.947, 11.979], [1.677, 2.763, 11.979], [1.677, 7.947, 11.979], [8.841, 0.216, 12.217], [3.752, 0.216, 12.217], [3.752, 5.4, 12.217], [8.841, 5.4, 12.217], [5.612, 4.451, 12.68], [5.612, 9.635, 12.68], [0.523, 9.635, 12.68], [0.523, 4.451, 12.68], [6.236, 5.171, 12.98], [1.146, 10.355, 12.979], [1.147, 5.171, 12.979], [6.236, 10.355, 12.979], [2.319, 6.416, 13.121], [7.409, 1.232, 13.121], [7.409, 6.416, 13.121], [2.319, 1.232, 13.121], [8.07, 9.016, 13.551], [2.981, 3.831, 13.551], [2.981, 9.015, 13.55], [8.071, 3.832, 13.551], [8.736, 8.319, 13.876], [3.648, 3.134, 13.876], [3.647, 8.318, 13.875], [8.737, 3.134, 13.876], [2.461, 4.137, 14.371], [7.55, 9.321, 14.37], [7.55, 4.137, 14.371], [2.461, 9.32, 14.37]], "held_atoms": [0, 1, 2, 3, 4, 5, 6, 7, 8, 9, 10, 11, 12, 13, 14, 15, 16, 17, 18, 19, 20, 21, 22, 23, 24, 25, 26, 27, 28, 29, 30, 31, 32, 33, 34, 35, 36, 37, 38, 39], "kicked_atoms": [112], "direction_of_the_kick": [0, 0, 1], "moves_of_over_0.2_Å_by_the_end_of_the_trial_at_11.03_eV": {"H 110": [-0.04, -0.13, -0.17], "O 112": [0.4, -0.45, 4.41], "N 117": [-0.06, 0.2, 0.22], "H 121": [-0.11, 0.16, 0.24], "H 124": [-0.07, 0.25, 0.19]}}, "run_times": ["r²SCAN relaxation in VASP (128 atoms): 601 s on 32 vCPUs (AMD EPYC).", "single point in VASP (r²SCAN), 8 runs (127 to 128 atoms): 87 to 768 s each on 32 vCPUs (AMD EPYC, Intel Xeon).", "single points of a free atom or molecule in VASP, in several spin states (r²SCAN) (1 atoms): 37 s on 16 vCPUs (AMD EPYC).", "a leg of a r²SCAN trajectory in VASP, 13 runs (128 atoms): 1,778 to 5,553 s each on 32 vCPUs (AMD EPYC, Intel Xeon).", "single points in VASP (r²SCAN, r²SCAN+rVV10, PBEsol, RPBE), 2 runs (127 to 128 atoms): 183 to 191 s each on 32 vCPUs (AMD EPYC).", "single points of a free atom or molecule in VASP, in several spin states (r²SCAN, r²SCAN+rVV10, PBEsol, RPBE) (1 atoms): 45 s on 16 vCPUs (AMD EPYC).", "r²SCAN single point in VASP, with Bader's charges by critic2 (128 atoms): 119 s on 32 vCPUs (AMD EPYC).", "single points in VASP (r²SCAN, HSE06), 2 runs (127 to 128 atoms): 777 to 846 s each on 32 vCPUs (AMD EPYC).", "single points of a free atom or molecule in VASP, in several spin states (r²SCAN, HSE06) (1 atoms): 55 s on 16 vCPUs (AMD EPYC)."]}